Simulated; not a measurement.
{"series": "Reduction of Te(VI) with n × fluoride, at a net charge of −1, to Te(IV), with a proton for each electron", "what_changes": "the number of ligands, n", "about": "These values are gathered from the members' own records, and the series may have further members that aren't given here. A pair of members is compared in the methods that have both. The methods disagree on it if two put it in opposite orders, each by more than any stated margin, and it's otherwise too close to tell if one is within that margin. Signs are counted likewise. A percentage is null where the mean size is within the margin. Agreement between methods doesn't show that they're right.", "quantities": [{"quantity": "standard potential against the hydrogen electrode, in V, with 12 outer waters", "methods_and_checks": ["Single points in def2-TZVPD and SMD water, with any CCSD(T) in a local approximation (DLPNO) and near its basis limit, on B3LYP-D4's structures and vibrations of the lowest forms that a learned potential proposed, at 25 °C. Any CCSD(T) has ωB97M-V's outer waters. All methods share their arrangements, which scatter by about 6 kJ/mol a solute, so small differences between members may be chance. Against 76 potentials that were measured, or follow from measured constants, ωB97M-V's values with 12 outer waters were 0.20 V off on average (34% of their mean size), with a mean error of +0.12. The other methods' average misses were: PBE0-D3(BJ) 0.19, r²SCAN-D4 0.31, CCSD(T) 0.08 (on 12). Between like-charged cases that differ only in the ion or the ligand, the 104 changes were off by 35% of their measured mean size, and 96% of the 83 of 0.2 V or more had the right sign. Within one oxidation state, the 46 changes were off by 14% of their measured mean size, and 100% of the 35 of 0.2 V or more had the right sign. The check of ωB97M-V, whose marks were 0.3 V, 50% and 85%, was passed."], "members": [{"member": "n = 1", "note": "[TeOF(OH)₄]⁻ + 2 H⁺ + 2 e⁻ ⇌ [TeOF(OH)₂]⁻ + 2 H₂O. Its record lists a doubt.", "ωB97M-V": 1.01, "PBE0-D3(BJ)": 1.04, "r²SCAN-D4": 0.9, "CCSD(T)": 1.0}, {"member": "n = 2", "note": "[TeOF₂(OH)₃]⁻ + 2 H⁺ + 2 e⁻ ⇌ [TeF₂(OH)₃]⁻ + H₂O.", "ωB97M-V": 1.09, "PBE0-D3(BJ)": 1.14, "r²SCAN-D4": 1.01, "CCSD(T)": 1.0}, {"member": "n = 3", "note": "[TeOF₃(OH)₂]⁻ + 2 H⁺ + 2 e⁻ ⇌ [TeF₃(OH)₂]⁻ + H₂O.", "ωB97M-V": 1.15, "PBE0-D3(BJ)": 1.16, "r²SCAN-D4": 1.02, "CCSD(T)": 1.05}, {"member": "n = 4", "note": "[TeOF₄(OH)]⁻ + 2 H⁺ + 2 e⁻ ⇌ [TeF₄(OH)]⁻ + H₂O.", "ωB97M-V": 1.26, "PBE0-D3(BJ)": 1.26, "r²SCAN-D4": 1.15, "CCSD(T)": 1.16}, {"member": "n = 5", "note": "[TeOF₅]⁻ + 2 H⁺ + 2 e⁻ ⇌ [TeF₅(H₂O)]⁻.", "ωB97M-V": 1.29, "PBE0-D3(BJ)": 1.27, "r²SCAN-D4": 1.17}], "agreement": {"margin": 0.05, "all methods": {"on_each_member's_sign": {"agree": 5, "disagree": 0}, "on_each_pair's_order": {"agree": 6, "disagree": 0, "too_close_to_tell": 4}}, "PBE0-D3(BJ) against ωB97M-V": {"on_each_member's_sign": {"agree": 5, "disagree": 0}, "on_each_pair's_order": {"agree": 8, "disagree": 0, "too_close_to_tell": 2}, "mean_difference": 0.014, "mean_absolute_difference_as_percent_of_the_mean_size": 1.9, "mean_absolute_difference_in_changes_between_members_as_percent_of_their_mean_size": 23.3}, "r²SCAN-D4 against ωB97M-V": {"on_each_member's_sign": {"agree": 5, "disagree": 0}, "on_each_pair's_order": {"agree": 8, "disagree": 0, "too_close_to_tell": 2}, "mean_difference": -0.11, "mean_absolute_difference_as_percent_of_the_mean_size": 9.5, "mean_absolute_difference_in_changes_between_members_as_percent_of_their_mean_size": 15.1}, "CCSD(T) against ωB97M-V": {"on_each_member's_sign": {"agree": 4, "disagree": 0}, "on_each_pair's_order": {"agree": 3, "disagree": 0, "too_close_to_tell": 3}, "mean_difference": -0.075, "mean_absolute_difference_as_percent_of_the_mean_size": 6.7, "mean_absolute_difference_in_changes_between_members_as_percent_of_their_mean_size": 34.6}}}, {"quantity": "standard potential against the hydrogen electrode, in V, with no outer waters", "methods_and_checks": ["Single points in def2-TZVPD and SMD water, with any CCSD(T) in a local approximation (DLPNO) and near its basis limit, on B3LYP-D4's structures and vibrations of the lowest forms that a learned potential proposed, at 25 °C. Each species' form was chosen by ωB97M-V, allowing for outer waters, and so needn't be its lowest without them, or in another method. Against 76 potentials that were measured, or follow from measured constants, ωB97M-V's values with no outer waters were 0.47 V off on average (83% of their mean size), with a mean error of +0.43. The other methods' average misses were: PBE0-D3(BJ) 0.36, r²SCAN-D4 0.27, LC-ωPBE-D3(BJ) 0.44, CCSD(T) 0.29 (on 12). Between like-charged cases that differ only in the ion or the ligand, the 104 changes were off by 29% of their measured mean size, and 99% of the 83 of 0.2 V or more had the right sign. Within one oxidation state, the 46 changes were off by 18% of their measured mean size, and 100% of the 35 of 0.2 V or more had the right sign. The check of ωB97M-V, whose marks were 0.3 V, 50% and 85%, was missed."], "members": [{"member": "n = 1", "note": "[TeOF(OH)₄]⁻ + 2 H⁺ + 2 e⁻ ⇌ [TeOF(OH)₂]⁻ + 2 H₂O. Its record lists a doubt.", "ωB97M-V": 1.05, "PBE0-D3(BJ)": 1.06, "r²SCAN-D4": 0.91, "LC-ωPBE-D3(BJ)": 1.01, "CCSD(T)": 1.04}, {"member": "n = 2", "note": "[TeOF₂(OH)₃]⁻ + 2 H⁺ + 2 e⁻ ⇌ [TeF₂(OH)₃]⁻ + H₂O.", "ωB97M-V": 1.06, "PBE0-D3(BJ)": 1.07, "r²SCAN-D4": 0.93, "LC-ωPBE-D3(BJ)": 1.01, "CCSD(T)": 0.98}, {"member": "n = 3", "note": "[TeOF₃(OH)₂]⁻ + 2 H⁺ + 2 e⁻ ⇌ [TeF₃(OH)₂]⁻ + H₂O.", "ωB97M-V": 1.18, "PBE0-D3(BJ)": 1.18, "r²SCAN-D4": 1.04, "LC-ωPBE-D3(BJ)": 1.14, "CCSD(T)": 1.09}, {"member": "n = 4", "note": "[TeOF₄(OH)]⁻ + 2 H⁺ + 2 e⁻ ⇌ [TeF₄(OH)]⁻ + H₂O.", "ωB97M-V": 1.28, "PBE0-D3(BJ)": 1.28, "r²SCAN-D4": 1.13, "LC-ωPBE-D3(BJ)": 1.24, "CCSD(T)": 1.17}, {"member": "n = 5", "note": "[TeOF₅]⁻ + 2 H⁺ + 2 e⁻ ⇌ [TeF₅]⁻ + H₂O.", "ωB97M-V": 1.37, "PBE0-D3(BJ)": 1.37, "r²SCAN-D4": 1.22, "LC-ωPBE-D3(BJ)": 1.33, "CCSD(T)": 1.27}], "agreement": {"margin": 0.05, "all methods": {"on_each_member's_sign": {"agree": 5, "disagree": 0}, "on_each_pair's_order": {"agree": 8, "disagree": 0, "too_close_to_tell": 2}}, "PBE0-D3(BJ) against ωB97M-V": {"on_each_member's_sign": {"agree": 5, "disagree": 0}, "on_each_pair's_order": {"agree": 9, "disagree": 0, "too_close_to_tell": 1}, "mean_difference": 0.004, "mean_absolute_difference_as_percent_of_the_mean_size": 0.3, "mean_absolute_difference_in_changes_between_members_as_percent_of_their_mean_size": 3.5}, "r²SCAN-D4 against ωB97M-V": {"on_each_member's_sign": {"agree": 5, "disagree": 0}, "on_each_pair's_order": {"agree": 9, "disagree": 0, "too_close_to_tell": 1}, "mean_difference": -0.142, "mean_absolute_difference_as_percent_of_the_mean_size": 12.0, "mean_absolute_difference_in_changes_between_members_as_percent_of_their_mean_size": 5.8}, "LC-ωPBE-D3(BJ) against ωB97M-V": {"on_each_member's_sign": {"agree": 5, "disagree": 0}, "on_each_pair's_order": {"agree": 9, "disagree": 0, "too_close_to_tell": 1}, "mean_difference": -0.042, "mean_absolute_difference_as_percent_of_the_mean_size": 3.5, "mean_absolute_difference_in_changes_between_members_as_percent_of_their_mean_size": 2.3}, "CCSD(T) against ωB97M-V": {"on_each_member's_sign": {"agree": 5, "disagree": 0}, "on_each_pair's_order": {"agree": 8, "disagree": 0, "too_close_to_tell": 2}, "mean_difference": -0.078, "mean_absolute_difference_as_percent_of_the_mean_size": 6.6, "mean_absolute_difference_in_changes_between_members_as_percent_of_their_mean_size": 25.6}}}]}